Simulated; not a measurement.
{"series": "Knocking Si, kicked without its ligands, off α-quartz SiO₂(0001) with 9.7 geminal silanols per nm², along the normal, after a modification (added HF)", "what_changes": "the coverage, and with it the site", "about": "These values are gathered from the members' own records, and the series may have further members that aren't given here. A pair of members is compared in the methods that have both. The methods disagree on it if two put it in opposite orders, each by more than any stated margin, and it's otherwise too close to tell if one is within that margin. Signs are counted likewise. A percentage is null where the mean size is within the margin. Agreement between methods doesn't show that they're right.", "quantities": [{"quantity": "the least kick that takes it off, in eV", "methods_and_checks": ["Molecular dynamics in r²SCAN in VASP, on few k-points, with each threshold found to within 3%. Where surfaces are compared, each has one site, chosen for its few bonds to the host, and beside a foreign atom if any is. It needn't be the easiest site. A group's atoms all get the same velocity, and the threshold for a recoil of just one of them could be quite different. A sample was searched again in other functionals. Three thresholds in r²SCAN were checked against electron-beam damage. A threshold's largest part is the energy to free an atom, which was checked by 24 elements' cohesive energies, without zero-point or spin–orbit terms. In r²SCAN those are a mean of 0.36 eV (6%) off, and the differences between elements 0.51 eV (25%), of which 94% have the right sign. The three thresholds meet the marks that were set beforehand, and those differences miss theirs, of 20%. Neither check has a surface of this sort, so it's unchecked."], "members": [{"member": "none: Si from atom 84, with 4 bonds to O", "note": "Si(OH)₂ leaves. Its own record lists doubts.", "r²SCAN": 18.2}, {"member": "1 in the cell, or 0.7 per nm²: Si from atom 117, with 4 bonds to F and O", "note": "SiF(OH) leaves.", "r²SCAN": 19.1}]}, {"quantity": "the frozen removal energy, in eV", "methods_and_checks": ["In VASP, on few k-points. The energy to take the kicked atoms far away with every atom frozen, theirs and the slab's, as single points on the r²SCAN structure. The slab and the free atoms are each neutral, and each the lowest that a few starting spins led to. The other methods start from r²SCAN's electronic states, and only rVV10 has long-range dispersion. Nothing relaxes, so it's more than a desorption energy. It can't be measured."], "members": [{"member": "none: Si from atom 84, with 4 bonds to O", "note": "Its own record lists doubts.", "r²SCAN": 20.74, "r²SCAN+rVV10": 20.89, "PBEsol": 21.14, "RPBE": 19.24, "HSE06": 20.71}, {"member": "1 in the cell, or 0.7 per nm²: Si from atom 117, with 4 bonds to F and O", "r²SCAN": 21.54, "r²SCAN+rVV10": 21.68, "PBEsol": 21.78, "RPBE": 19.9, "HSE06": 21.51}], "agreement": {"margin": 0.1, "all methods": {"on_each_member's_sign": {"agree": 2, "disagree": 0}, "on_each_pair's_order": {"agree": 1, "disagree": 0}}, "r²SCAN+rVV10 against r²SCAN": {"on_each_member's_sign": {"agree": 2, "disagree": 0}, "on_each_pair's_order": {"agree": 1, "disagree": 0}, "mean_difference": 0.145, "mean_absolute_difference_as_percent_of_the_mean_size": 0.7, "mean_absolute_difference_in_changes_between_members_as_percent_of_their_mean_size": 1.3}, "PBEsol against r²SCAN": {"on_each_member's_sign": {"agree": 2, "disagree": 0}, "on_each_pair's_order": {"agree": 1, "disagree": 0}, "mean_difference": 0.32, "mean_absolute_difference_as_percent_of_the_mean_size": 1.5, "mean_absolute_difference_in_changes_between_members_as_percent_of_their_mean_size": 20.0}, "RPBE against r²SCAN": {"on_each_member's_sign": {"agree": 2, "disagree": 0}, "on_each_pair's_order": {"agree": 1, "disagree": 0}, "mean_difference": -1.57, "mean_absolute_difference_as_percent_of_the_mean_size": 7.4, "mean_absolute_difference_in_changes_between_members_as_percent_of_their_mean_size": 17.5}, "HSE06 against r²SCAN": {"on_each_member's_sign": {"agree": 2, "disagree": 0}, "on_each_pair's_order": {"agree": 1, "disagree": 0}, "mean_difference": -0.03, "mean_absolute_difference_as_percent_of_the_mean_size": 0.1, "mean_absolute_difference_in_changes_between_members_as_percent_of_their_mean_size": 0.0}}}]}